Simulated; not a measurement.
{"formula": "SrMgSbF", "space_group": "P4/nmm", "property": "point defect", "of": {"defect": "Mg on Sr's site"}, "method": {"name": "r²SCAN supercell at one k-point, searched from several starting structures in PBEsol, corrected for its size, and set against HSE06's band edges", "program": "VASP 6.6.1, with our DFT code for the band edges and the permittivity, and pydefect 0.10.1 for the correction"}, "notes": ["Charges from +2 to −2 were calculated, in a supercell of 48 atoms whose images lie 10.0 Å apart. There, at one mean-value k-point, away from Γ, VASP relaxed 14 defect structures with PBEsol, and then, with r²SCAN, the best at each charge that the defect held. A relaxation stops, often at its first step in the second functional, once it is predicted to gain under 4 meV more in the first or 8 meV in the second, and that gain is counted. One that runs out of steps may have up to 50 meV left. The size correction (after Kumagai and Oba) uses a static permittivity of 14.8 to 15.7 by axis.", "An electron that might trap itself beside it wasn't sought. Only the nearest neighbours are listed, so longer bonds may be left out.", "The remaining notes are on the crystal's structure and ground state.", "The gap in r²SCAN is typically 20 to 30% too narrow, by our tests.", "With spin–orbit coupling a gap in r²SCAN is usually too narrow, so it needn't be nearer the real one than the gap without."], "caution": "Some of these results are doubtful; see the notes after them.", "structure": {"origin_choice": 2, "cell": {"a": 4.467, "c": 9.442}, "sites": [["Sr", "2c", 0.25, 0.25, 0.3725], ["Mg", "2a", 0.75, 0.25, 0], ["Sb", "2c", 0.25, 0.25, 0.8121], ["F", "2b", 0.75, 0.25, 0.5]], "relaxed_in": "r²SCAN", "starting_structure": "a calculated one from the Alexandria database"}, "values": {"stable_charges": null, "transition_levels": null, "formation_energy_with_fermi_level_at_valence_band_top_eV": null, "formation_energy_with_fermi_level_in_mid_gap_eV": null}, "ground_state": {"method": "r²SCAN", "program": "our DFT code", "energy_above_hull_meV_per_atom": 24, "magnetic_order": "none"}, "notes_on_the_results": {"notes": ["The band edges are HSE06's, by our DFT code, 1.7 eV apart. Aligned by the mean electrostatic potential, HSE06's valence-band top lies 0.20 eV below r²SCAN's, and its conduction-band bottom 0.03 eV below r²SCAN's, whose gap is 1.52 eV with the supercell's settings. These values leave out spin–orbit coupling, which narrows the ground state's gap by 0.17 eV. Unless it is said below, a deep level stays put while those edges move, so its depth changes by that edge's shift.", "The defect's levels aren't settled, since at a charge of +2 a run didn't finish or didn't settle.", "The study goes on without counting those runs of the defect, so none of the numbers below is settled. That leaves no calculated state at a charge of +2, though one there may be stable. It may lie far lower, so any formation energy below may be far too high, and any charge beyond those that were calculated is a guess. The states that are counted give no level in the gap.", "At a charge of 0, it has 4 F at 2.00 Å, where Sr had 4 F at 2.54 Å, and lies 1.1 Å off the site.", "Formation energy, not settled: 1.31 eV with the Fermi level in mid-gap (1.31 eV at the valence-band top and 1.31 eV at the conduction-band bottom), under the conditions of growth that favour the defect most, with chemical potentials, counted from the elements at 0 K, of 0.00 eV for Mg and −1.22 eV for Sr, in equilibrium with solid SrF₂ from the Materials Project and solid MgF₂ from the Materials Project. Under the conditions that favour it least, it costs 0.28 eV more. These energies put the crystal 24 meV per atom above its competing phases of other formulas, which is within the functional's error, so it is taken as level with them, which narrows the chemical potentials' range or fixes them.", "At a charge of +2 at least one starting structure didn't settle, or rearranged the whole cell, and is left out."], "on_the_method": {"known_error": "This sort of defect wasn't checked systematically, but donors' levels deeper than 0.1 eV were 0.4 eV from measured ones on average, and anion vacancies' 0.6 eV; formation energies were 0.5 eV off for Schottky and Frenkel pairs, nearly all in halides, and a like calculation of neutral oxygen vacancies was 0.8 eV off."}}, "run_times": {"this_property": ["Our DFT code, HSE06 single point with band energies (8 atoms, 75 k-points, bands at 3 k-points): 37 s on 16 vCPUs (AMD EPYC).", "Our DFT code, r²SCAN single point with band energies (8 atoms, 147 k-points, bands at 4 k-points): 7 s on 4 vCPUs (AMD EPYC).", "Our DFT code, r²SCAN DFPT Γ-point phonons, permittivity and Born charges with their ground state (8 atoms, 72 k-points, 200-point k-mesh for the density and further k-points of its own for the field's response): 53 s on 16 vCPUs (AMD EPYC).", "pydefect, finite-size charge corrections, 13 runs: 2 to 4 s each on 4 vCPUs, summing to 35 s.", "Its runs, timed or not, include those on the perfect crystal, and any on an element, but not those behind its hull of competing phases."]}}